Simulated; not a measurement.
{"material": "amorphous Ti₀.₅Y₀.₅O₁.₀₇N₀.₄₆ on Ge", "family": "amorphous insulators on silicon, germanium and other cubic channels", "design": {"channel": "Ge", "host": "Y", "guest": "Ti", "share": 0.5, "nitrogen": 0.3}, "what": "one periodic stack of amorphous Ti₀.₅Y₀.₅O₁.₀₇N₀.₄₆ and Ge(001), with two interfaces", "formula": "Ti26Y26Ge88N28O65", "method": "A stack is periodic, with two abrupt interfaces on Ge(001), and has no native oxide, interlayer, hydrogen or fixed charge. The insulator has just enough extra anions to take the electrons of the faces' cut bonds. The insulator was melted and quenched between the faces by the learned potential PET-MAD, with every mass set to 25 u, under restraints that keep the channel whole, its back bonds free of anions, the anions apart and the film unpolarised. Then r²SCAN relaxed it for up to about eight steps at one k-point, with the channel's inner planes held, and lined up the two sides by the potentials at their atoms. The insulator's edges are medians over 6 cells of the glass alone, which PET-MAD quenched and r²SCAN relaxed. They are from PBE0 with 1/ε∞ of exact exchange, in one snapshot of PET-MAD's zero-point and 300 K vibrations. The channel's edges are HSE06's at r²SCAN's lattice, with the valence edge raised as spin–orbit coupling raises r²SCAN's. The code is our DFT code, but for the channel's lattice and spin–orbit shift and the glass's ε∞, which are VASP's.", "check_against_measurements": {"summary": "This method failed its check, against internal photoemission from one group on 12 channels and photoemission from seven groups on silicon. Between channels, a change in the insulator's conduction edge over the channel's valence edge was 0.68 eV off (root mean square), where 0.5 was allowed and predicting no change gives 0.70. A change of insulator was 0.69 eV off for electrons, against 0.64, and 0.87 for holes, against 0.92. Without silica, both were about twice as far off as predicting no change. Against internal photoemission, the conduction edges of insulators other than silica lay 0.5 eV too low on silicon, on average, and 0.5 eV too high on germanium. Barriers for holes were 0.7 eV too high on average, and Al₂O₃'s and HfO₂'s on silicon 0.9 to 2.3 eV too high. Nine of the alloy channels weren't compared, SiGe among them. The channel's gap, which the barrier for electrons subtracts, is unchecked, as are the density, the permittivity and the bonds.", "properties": {}}, "caveats": ["The potential feels no long-range field, and it sets where the ions near the interface end up, and so the interface's dipole. Melting eight pairs again in r²SCAN moved their mean barriers by up to 0.7 eV, and the standard errors leave that out.", "A stack has a gap if r²SCAN gives it over 0.3 eV at its one k-point. The others are averaged in, and the mean is unsound if they are the majority.", "By our own rule, a cell is partly crystallised if its cations' strongest Bragg peak is over half a perfect crystal's. Glassy ones have 0.15 to 0.4 of it, and some lie between.", "The hybrid's gaps of these glasses can miss those of real films by about 2 eV either way. Silica's is 9.9 eV against a measured 8.9 (Afanas'ev and Stesmans, 2000)."], "this_stack": {"electron_barrier_ev": 1.737, "hole_barrier_ev": 1.654, "r2scan_gap_at_one_k_point_ev": 0.376}, "mean_of_all_stacks": {"electron_barrier_ev": 1.512, "hole_barrier_ev": 1.881, "percent_with_a_gap": 70.0}, "partly_crystallised": false, "strongest_bragg_peak_of_the_cations": 0.217, "mean_atom_of_the_channel_faces": {"bonds_to_insulator_anions": 1.75, "bonds_to_insulator_cations": 0.062, "bonds_along_the_face": 0.125, "share_with_under_four_bonds": 0.188}, "largest_force_left_ev_angstrom": 0.264, "quench_ps": 13.8, "structure_from_learned_potential": {"lattice_angstrom": [[11.361, 0.0, 0.0], [0.0, 11.361, 0.0], [0.0, 0.0, 32.091]], "sites_fractional": [["Ge", 0.0804, 0.0383, 0.4431], ["Ge", 0.2265, 0.2897, 0.4632], ["Ge", 0.0218, 0.5652, 0.4498], ["Ge", 0.2052, 0.7095, 0.45], ["Ge", 0.5251, 0.0343, 0.4466], ["Ge", 0.7438, 0.2298, 0.4384], ["Ge", 0.5316, 0.5145, 0.4431], ["Ge", 0.7318, 0.7377, 0.4386], ["Ge", 0.1142, 0.397, 0.4056], ["Ge", 0.3503, 0.1069, 0.4049], ["Ge", 0.1316, 0.8645, 0.4005], ["Ge", 0.3722, 0.6241, 0.4048], ["Ge", 0.6287, 0.3715, 0.3954], ["Ge", 0.899, 0.1205, 0.4018], ["Ge", 0.6229, 0.8893, 0.3998], ["Ge", 0.8755, 0.6288, 0.3973], ["Ge", 0.0039, 0.259, 0.3565], ["Ge", 0.2479, 0.9894, 0.3532], ["Ge", 0.9995, 0.7531, 0.3542], ["Ge", 0.2501, 0.5024, 0.3572], ["Ge", 0.486, 0.2466, 0.3573], ["Ge", 0.7597, 0.003, 0.356], ["Ge", 0.4968, 0.754, 0.3575], ["Ge", 0.7525, 0.4992, 0.3534], ["Ge", 0.125, 0.125, 0.3098], ["Ge", 0.375, 0.375, 0.3098], ["Ge", 0.125, 0.625, 0.3098], ["Ge", 0.375, 0.875, 0.3098], ["Ge", 0.625, 0.125, 0.3098], ["Ge", 0.875, 0.375, 0.3098], ["Ge", 0.625, 0.625, 0.3098], ["Ge", 0.875, 0.875, 0.3098], ["Ge", 0.0, 0.0, 0.2655], ["Ge", 0.25, 0.25, 0.2655], ["Ge", 0.0, 0.5, 0.2655], ["Ge", 0.25, 0.75, 0.2655], ["Ge", 0.5, 0.0, 0.2655], ["Ge", 0.75, 0.25, 0.2655], ["Ge", 0.5, 0.5, 0.2655], ["Ge", 0.75, 0.75, 0.2655], ["Ge", 0.125, 0.375, 0.2213], ["Ge", 0.375, 0.125, 0.2213], ["Ge", 0.125, 0.875, 0.2213], ["Ge", 0.375, 0.625, 0.2213], ["Ge", 0.625, 0.375, 0.2213], ["Ge", 0.875, 0.125, 0.2213], ["Ge", 0.625, 0.875, 0.2213], ["Ge", 0.875, 0.625, 0.2213], ["Ge", 0.0, 0.25, 0.177], ["Ge", 0.25, 0.0, 0.177], ["Ge", 0.0, 0.75, 0.177], ["Ge", 0.25, 0.5, 0.177], ["Ge", 0.5, 0.25, 0.177], ["Ge", 0.75, 0.0, 0.177], ["Ge", 0.5, 0.75, 0.177], ["Ge", 0.75, 0.5, 0.177], ["Ge", 0.125, 0.125, 0.1328], ["Ge", 0.375, 0.375, 0.1328], ["Ge", 0.125, 0.625, 0.1328], ["Ge", 0.375, 0.875, 0.1328], ["Ge", 0.625, 0.125, 0.1328], ["Ge", 0.875, 0.375, 0.1328], ["Ge", 0.625, 0.625, 0.1328], ["Ge", 0.875, 0.875, 0.1328], ["Ge", 0.0038, 0.9994, 0.0846], ["Ge", 0.2526, 0.2457, 0.0863], ["Ge", 0.0003, 0.4992, 0.0883], ["Ge", 0.246, 0.7544, 0.0878], ["Ge", 0.5043, 0.9918, 0.0875], ["Ge", 0.756, 0.249, 0.0898], ["Ge", 0.4978, 0.502, 0.0867], ["Ge", 0.7446, 0.7546, 0.0866], ["Ge", 0.1277, 0.3785, 0.0432], ["Ge", 0.3653, 0.1006, 0.0441], ["Ge", 0.1412, 0.8861, 0.0373], ["Ge", 0.3684, 0.6321, 0.0427], ["Ge", 0.6297, 0.3704, 0.0473], ["Ge", 0.8808, 0.1348, 0.0415], ["Ge", 0.6239, 0.8713, 0.0369], ["Ge", 0.8709, 0.6266, 0.045], ["Ge", 0.9852, 0.2868, 0.9941], ["Ge", 0.2717, 0.9944, 0.9791], ["Ge", 0.0313, 0.7169, 0.0061], ["Ge", 0.2253, 0.5255, 0.998], ["Ge", 0.524, 0.2113, 0.0102], ["Ge", 0.7483, 0.0219, 0.9966], ["Ge", 0.4608, 0.7668, 0.9908], ["Ge", 0.7544, 0.4924, 0.0007], ["O", 0.3823, 0.8311, 0.6582], ["N", 0.7575, 0.8621, 0.715], ["O", 0.8164, 0.9664, 0.6171], ["Y", 0.6079, 0.2902, 0.5164], ["O", 0.2569, 0.6602, 0.6165], ["Ti", 0.1461, 0.1965, 0.5503], ["O", 0.2575, 0.8652, 0.5726], ["Y", 0.1869, 0.8342, 0.6375], ["O", 0.8014, 0.527, 0.6454], ["O", 0.0738, 0.4678, 0.6877], ["Ti", 0.7114, 0.2447, 0.6897], ["O", 0.5981, 0.696, 0.6323], ["Ti", 0.5254, 0.6193, 0.7618], ["O", 0.1494, 0.1555, 0.7292], ["O", 0.8192, 0.7073, 0.8916], ["N", 0.501, 0.4489, 0.4929], ["O", 0.8602, 0.9821, 0.9614], ["Ti", 0.4809, 0.54, 0.5403], ["O", 0.2842, 0.4714, 0.9507], ["O", 0.8644, 0.3866, 0.9772], ["O", 0.1503, 0.5968, 0.7836], ["N", 0.0999, 0.6071, 0.9751], ["O", 0.0534, 0.1259, 0.8047], ["N", 0.3844, 0.8852, 0.9634], ["Y", 0.0474, 0.1635, 0.8871], ["Y", 0.2962, 0.7863, 0.7709], ["Ti", 0.5841, 0.8186, 0.816], ["Ti", 0.9511, 0.3603, 0.8286], ["Y", 0.5804, 0.0085, 0.744], ["Ti", 0.9275, 0.8554, 0.5999], ["O", 0.6919, 0.0316, 0.8886], ["Y", 0.4189, 0.986, 0.5517], ["Y", 0.9356, 0.3872, 0.6497], ["Y", 0.9227, 0.3594, 0.5341], ["N", 0.1617, 0.8735, 0.7104], ["Y", 0.7312, 0.1364, 0.8332], ["N", 0.2133, 0.1392, 0.4379], ["Y", 0.9509, 0.1377, 0.7414], ["Ti", 0.1157, 0.9778, 0.8248], ["O", 0.0638, 0.2281, 0.6558], ["N", 0.6231, 0.1501, 0.4642], ["N", 0.8805, 0.2621, 0.8681], ["N", 0.2547, 0.9908, 0.7857], ["O", 0.436, 0.8972, 0.8542], ["N", 0.8267, 0.1897, 0.6427], ["Y", 0.1187, 0.4684, 0.9072], ["Y", 0.3109, 0.4852, 0.8176], ["O", 0.4533, 0.1032, 0.9015], ["O", 0.16, 0.8117, 0.8261], ["N", 0.3099, 0.3143, 0.7677], ["Ti", 0.7524, 0.3551, 0.7664], ["Y", 0.2001, 0.3302, 0.701], ["N", 0.6736, 0.6984, 0.7881], ["Ti", 0.9698, 0.1204, 0.6294], ["Y", 0.7478, 0.676, 0.6825], ["Ti", 0.8855, 0.705, 0.5274], ["N", 0.7088, 0.9253, 0.8043], ["O", 0.299, 0.5459, 0.545], ["O", 0.4424, 0.5145, 0.8758], ["O", 0.4317, 0.3101, 0.8372], ["Ti", 0.996, 0.8584, 0.7117], ["O", 0.384, 0.0689, 0.619], ["Ti", 0.8065, 0.8125, 0.7751], ["Ti", 0.3005, 0.7075, 0.5539], ["N", 0.7519, 0.1061, 0.7215], ["Ti", 0.2407, 0.0219, 0.7298], ["O", 0.6533, 0.3097, 0.817], ["O", 0.3769, 0.6472, 0.7303], ["O", 0.6106, 0.0125, 0.6627], ["O", 0.5815, 0.7503, 0.8738], ["O", 0.6002, 0.2742, 0.6419], ["Ti", 0.6779, 0.6812, 0.9158], ["Y", 0.7948, 0.4063, 0.9077], ["O", 0.5275, 0.1648, 0.5603], ["O", 0.5876, 0.9128, 0.5801], ["N", 0.9477, 0.5032, 0.8657], ["O", 0.4867, 0.4234, 0.5807], ["N", 0.4617, 0.2872, 0.9654], ["N", 0.6292, 0.1179, 0.9755], ["Y", 0.9922, 0.5363, 0.7458], ["O", 0.9949, 0.1959, 0.5732], ["Ti", 0.1166, 0.9252, 0.5438], ["Ti", 0.4775, 0.2916, 0.7783], ["N", 0.2003, 0.5999, 0.8677], ["O", 0.8161, 0.7781, 0.4834], ["Y", 0.4828, 0.4704, 0.9402], ["O", 0.5989, 0.2941, 0.7349], ["Ti", 0.5632, 0.4261, 0.8444], ["O", 0.7923, 0.7521, 0.5732], ["O", 0.9878, 0.7907, 0.647], ["O", 0.9475, 0.5541, 0.5015], ["Y", 0.3758, 0.7065, 0.8783], ["Y", 0.3812, 0.0748, 0.8383], ["Ti", 0.0875, 0.6664, 0.8308], ["O", 0.9806, 0.9851, 0.8661], ["O", 0.1015, 0.2821, 0.5029], ["O", 0.7481, 0.3272, 0.5649], ["O", 0.4901, 0.8481, 0.7687], ["N", 0.8223, 0.3494, 0.7119], ["N", 0.0533, 0.9721, 0.5953], ["O", 0.3162, 0.3996, 0.6524], ["O", 0.2321, 0.7636, 0.5009], ["Y", 0.6675, 0.4496, 0.6069], ["Y", 0.1991, 0.4742, 0.6002], ["O", 0.6813, 0.819, 0.9436], ["Y", 0.4167, 0.2653, 0.6134], ["N", 0.9238, 0.7125, 0.8111], ["O", 0.2006, 0.0545, 0.8646], ["O", 0.0529, 0.2798, 0.9441], ["N", 0.6848, 0.538, 0.9533], ["Ti", 0.161, 0.2546, 0.7938], ["N", 0.1298, 0.3285, 0.8465], ["O", 0.6116, 0.3323, 0.9009], ["O", 0.7919, 0.3112, 0.4828], ["O", 0.4583, 0.966, 0.4883], ["O", 0.8472, 0.237, 0.788], ["N", 0.5127, 0.4721, 0.7883], ["O", 0.0135, 0.4434, 0.5883], ["O", 0.2446, 0.2909, 0.5781], ["O", 0.924, 0.7049, 0.7226], ["O", 0.402, 0.6708, 0.8122], ["O", 0.9586, 0.9284, 0.7622], ["Ti", 0.6131, 0.7508, 0.5791], ["O", 0.6298, 0.6333, 0.458], ["O", 0.6382, 0.5834, 0.5566], ["O", 0.6886, 0.5261, 0.8653], ["O", 0.052, 0.0013, 0.4955], ["O", 0.5888, 0.5979, 0.7087], ["O", 0.4788, 0.6734, 0.9449], ["N", 0.458, 0.7188, 0.5522], ["Ti", 0.7806, 0.9899, 0.681], ["Ti", 0.5519, 0.2011, 0.929], ["Y", 0.4242, 0.6459, 0.6659], ["Y", 0.8355, 0.905, 0.9007], ["Y", 0.6727, 0.1036, 0.6022], ["O", 0.2334, 0.069, 0.5397], ["N", 0.8444, 0.474, 0.7917], ["O", 0.0547, 0.3451, 0.7663], ["N", 0.0074, 0.7906, 0.5471], ["Ti", 0.8305, 0.5955, 0.8348], ["N", 0.3965, 0.0426, 0.7089], ["Ti", 0.4467, 0.9804, 0.6598], ["O", 0.9549, 0.0095, 0.6832], ["O", 0.5247, 0.1273, 0.7941], ["Y", 0.5385, 0.9293, 0.9128]]}, "structure_after_r2scan": {"lattice_angstrom": [[11.361, 0.0, 0.0], [0.0, 11.361, 0.0], [0.0, 0.0, 32.091]], "sites_fractional": [["Ge", 0.0692, 0.0271, 0.4414], ["Ge", 0.1864, 0.2807, 0.4552], ["Ge", 0.0178, 0.569, 0.4481], ["Ge", 0.2071, 0.7031, 0.4472], ["Ge", 0.5202, 0.0314, 0.4463], ["Ge", 0.7368, 0.2279, 0.4382], ["Ge", 0.5322, 0.5096, 0.4408], ["Ge", 0.7282, 0.7358, 0.4378], ["Ge", 0.1046, 0.4093, 0.4004], ["Ge", 0.3504, 0.105, 0.4038], ["Ge", 0.131, 0.8596, 0.3994], ["Ge", 0.3755, 0.621, 0.404], ["Ge", 0.6286, 0.3677, 0.3941], ["Ge", 0.8933, 0.1193, 0.4027], ["Ge", 0.6202, 0.8886, 0.3993], ["Ge", 0.8705, 0.629, 0.3956], ["Ge", 0.0011, 0.2536, 0.3564], ["Ge", 0.2471, 0.9888, 0.3527], ["Ge", 0.998, 0.7513, 0.353], ["Ge", 0.2538, 0.5055, 0.355], ["Ge", 0.4845, 0.2436, 0.3563], ["Ge", 0.7575, 0.0019, 0.3553], ["Ge", 0.4966, 0.7523, 0.3565], ["Ge", 0.7503, 0.4968, 0.3524], ["Ge", 0.125, 0.125, 0.3098], ["Ge", 0.375, 0.375, 0.3098], ["Ge", 0.125, 0.625, 0.3098], ["Ge", 0.375, 0.875, 0.3098], ["Ge", 0.625, 0.125, 0.3098], ["Ge", 0.875, 0.375, 0.3098], ["Ge", 0.625, 0.625, 0.3098], ["Ge", 0.875, 0.875, 0.3098], ["Ge", 0.0, 0.0, 0.2655], ["Ge", 0.25, 0.25, 0.2655], ["Ge", 0.0, 0.5, 0.2655], ["Ge", 0.25, 0.75, 0.2655], ["Ge", 0.5, 0.0, 0.2655], ["Ge", 0.75, 0.25, 0.2655], ["Ge", 0.5, 0.5, 0.2655], ["Ge", 0.75, 0.75, 0.2655], ["Ge", 0.125, 0.375, 0.2213], ["Ge", 0.375, 0.125, 0.2213], ["Ge", 0.125, 0.875, 0.2213], ["Ge", 0.375, 0.625, 0.2213], ["Ge", 0.625, 0.375, 0.2213], ["Ge", 0.875, 0.125, 0.2213], ["Ge", 0.625, 0.875, 0.2213], ["Ge", 0.875, 0.625, 0.2213], ["Ge", 0.0, 0.25, 0.177], ["Ge", 0.25, 0.0, 0.177], ["Ge", 0.0, 0.75, 0.177], ["Ge", 0.25, 0.5, 0.177], ["Ge", 0.5, 0.25, 0.177], ["Ge", 0.75, 0.0, 0.177], ["Ge", 0.5, 0.75, 0.177], ["Ge", 0.75, 0.5, 0.177], ["Ge", 0.125, 0.125, 0.1328], ["Ge", 0.375, 0.375, 0.1328], ["Ge", 0.125, 0.625, 0.1328], ["Ge", 0.375, 0.875, 0.1328], ["Ge", 0.625, 0.125, 0.1328], ["Ge", 0.875, 0.375, 0.1328], ["Ge", 0.625, 0.625, 0.1328], ["Ge", 0.875, 0.875, 0.1328], ["Ge", 0.0011, 0.0018, 0.0855], ["Ge", 0.2471, 0.2514, 0.0876], ["Ge", 0.0012, 0.4993, 0.0881], ["Ge", 0.2517, 0.7484, 0.0882], ["Ge", 0.5067, 0.9874, 0.0872], ["Ge", 0.7565, 0.2483, 0.0898], ["Ge", 0.4993, 0.4989, 0.0875], ["Ge", 0.7443, 0.7543, 0.0869], ["Ge", 0.1237, 0.3782, 0.0417], ["Ge", 0.3797, 0.1239, 0.0475], ["Ge", 0.1303, 0.8745, 0.0408], ["Ge", 0.3692, 0.6227, 0.0421], ["Ge", 0.6321, 0.3722, 0.0474], ["Ge", 0.8781, 0.1331, 0.0413], ["Ge", 0.6264, 0.8694, 0.0352], ["Ge", 0.8636, 0.6212, 0.0451], ["Ge", 0.9795, 0.2844, 0.9943], ["Ge", 0.296, 0.9738, 0.0027], ["Ge", 0.0274, 0.7054, 0.0081], ["Ge", 0.2248, 0.5209, 0.9966], ["Ge", 0.5317, 0.22, 0.0082], ["Ge", 0.7475, 0.023, 0.9955], ["Ge", 0.4689, 0.7538, 0.9921], ["Ge", 0.751, 0.4898, 0.9989], ["O", 0.383, 0.8229, 0.6539], ["N", 0.7479, 0.8506, 0.7095], ["O", 0.8162, 0.9672, 0.6129], ["Y", 0.5997, 0.2856, 0.5163], ["O", 0.2505, 0.6526, 0.6139], ["Ti", 0.1407, 0.1845, 0.5491], ["O", 0.2548, 0.8565, 0.5692], ["Y", 0.1884, 0.8314, 0.6343], ["O", 0.7966, 0.5205, 0.6426], ["O", 0.0682, 0.4591, 0.6872], ["Ti", 0.7037, 0.2374, 0.6884], ["O", 0.5924, 0.6762, 0.6301], ["Ti", 0.5183, 0.6017, 0.7579], ["O", 0.1422, 0.1451, 0.7275], ["O", 0.8174, 0.7016, 0.8882], ["N", 0.4932, 0.4421, 0.4895], ["O", 0.8543, 0.9832, 0.9587], ["Ti", 0.4721, 0.5281, 0.5382], ["O", 0.2799, 0.4681, 0.9488], ["O", 0.8608, 0.3836, 0.9764], ["O", 0.1511, 0.5883, 0.7809], ["N", 0.0945, 0.5992, 0.9762], ["O", 0.0445, 0.1112, 0.8034], ["N", 0.4041, 0.8961, 0.9753], ["Y", 0.0362, 0.1537, 0.8867], ["Y", 0.2941, 0.7793, 0.7696], ["Ti", 0.591, 0.8002, 0.8117], ["Ti", 0.9455, 0.3463, 0.8273], ["Y", 0.5754, 0.0046, 0.7432], ["Ti", 0.925, 0.8521, 0.5974], ["O", 0.683, 0.0196, 0.886], ["Y", 0.4177, 0.9763, 0.5511], ["Y", 0.9284, 0.3813, 0.6494], ["Y", 0.9135, 0.3499, 0.5345], ["N", 0.1573, 0.8667, 0.7079], ["Y", 0.7214, 0.127, 0.8312], ["N", 0.2043, 0.1341, 0.4354], ["Y", 0.9447, 0.1163, 0.7409], ["Ti", 0.115, 0.9722, 0.8254], ["O", 0.0621, 0.2225, 0.6527], ["N", 0.6172, 0.1475, 0.4638], ["N", 0.8712, 0.2509, 0.8666], ["N", 0.2481, 0.9866, 0.785], ["O", 0.403, 0.8851, 0.8638], ["N", 0.8245, 0.1886, 0.6417], ["Y", 0.1138, 0.4577, 0.9048], ["Y", 0.3053, 0.4722, 0.8165], ["O", 0.4526, 0.0952, 0.901], ["O", 0.1565, 0.8044, 0.8241], ["N", 0.3036, 0.2988, 0.7677], ["Ti", 0.7492, 0.3441, 0.7654], ["Y", 0.1919, 0.32, 0.6996], ["N", 0.665, 0.6857, 0.7792], ["Ti", 0.9649, 0.1151, 0.6277], ["Y", 0.7358, 0.6575, 0.6836], ["Ti", 0.8819, 0.6988, 0.5262], ["N", 0.7153, 0.9089, 0.8016], ["O", 0.2925, 0.5342, 0.5435], ["O", 0.4394, 0.5066, 0.8738], ["O", 0.4289, 0.3015, 0.837], ["Ti", 0.9931, 0.846, 0.7055], ["O", 0.3705, 0.0584, 0.6179], ["Ti", 0.8125, 0.8048, 0.77], ["Ti", 0.2942, 0.6962, 0.5519], ["N", 0.7478, 0.0957, 0.7188], ["Ti", 0.2366, 0.0136, 0.7286], ["O", 0.6493, 0.3027, 0.815], ["O", 0.3768, 0.6504, 0.7271], ["O", 0.6058, 0.0136, 0.6575], ["O", 0.5788, 0.7468, 0.8701], ["O", 0.5948, 0.2691, 0.6402], ["Ti", 0.677, 0.673, 0.9114], ["Y", 0.7904, 0.396, 0.9066], ["O", 0.5212, 0.1547, 0.5597], ["O", 0.5829, 0.8958, 0.5783], ["N", 0.9415, 0.4899, 0.8655], ["O", 0.4825, 0.4063, 0.5763], ["N", 0.458, 0.2848, 0.9634], ["N", 0.6305, 0.1214, 0.9749], ["Y", 0.9881, 0.5296, 0.7458], ["O", 0.9867, 0.1886, 0.5701], ["Ti", 0.1143, 0.9181, 0.5413], ["Ti", 0.4724, 0.2811, 0.778], ["N", 0.194, 0.5881, 0.8653], ["O", 0.8131, 0.7744, 0.4824], ["Y", 0.4773, 0.4669, 0.9383], ["O", 0.5906, 0.2738, 0.7344], ["Ti", 0.5581, 0.4161, 0.8431], ["O", 0.7914, 0.7422, 0.5721], ["O", 0.9909, 0.7865, 0.644], ["O", 0.9472, 0.5492, 0.4988], ["Y", 0.3686, 0.6966, 0.8747], ["Y", 0.3782, 0.0592, 0.8383], ["Ti", 0.0861, 0.6597, 0.8274], ["O", 0.9794, 0.9733, 0.8668], ["O", 0.0951, 0.2761, 0.5007], ["O", 0.7394, 0.3132, 0.5655], ["O", 0.4806, 0.8585, 0.7745], ["N", 0.8082, 0.3491, 0.7099], ["N", 0.053, 0.9675, 0.5924], ["O", 0.3094, 0.391, 0.6502], ["O", 0.2296, 0.7531, 0.4984], ["Y", 0.6586, 0.4448, 0.6064], ["Y", 0.1913, 0.4654, 0.5992], ["O", 0.6784, 0.8094, 0.941], ["Y", 0.4105, 0.254, 0.6119], ["N", 0.9235, 0.6944, 0.8068], ["O", 0.1966, 0.0558, 0.8638], ["O", 0.0442, 0.2663, 0.9445], ["N", 0.6798, 0.5341, 0.9516], ["Ti", 0.1544, 0.2421, 0.7923], ["N", 0.1203, 0.3157, 0.8454], ["O", 0.6076, 0.3248, 0.8986], ["O", 0.7847, 0.3087, 0.4827], ["O", 0.4578, 0.9578, 0.4877], ["O", 0.8422, 0.2244, 0.7859], ["N", 0.504, 0.4577, 0.7862], ["O", 0.0059, 0.4354, 0.5869], ["O", 0.2373, 0.2813, 0.5761], ["O", 0.9169, 0.6942, 0.7193], ["O", 0.3997, 0.6595, 0.8089], ["O", 0.9468, 0.9132, 0.7573], ["Ti", 0.6082, 0.7366, 0.5772], ["O", 0.6281, 0.6287, 0.4562], ["O", 0.6318, 0.5711, 0.5539], ["O", 0.6851, 0.52, 0.8642], ["O", 0.0439, 0.9962, 0.4941], ["O", 0.5756, 0.5704, 0.7047], ["O", 0.4665, 0.6765, 0.9428], ["N", 0.4518, 0.7051, 0.5509], ["Ti", 0.7724, 0.9806, 0.6775], ["Ti", 0.5481, 0.1955, 0.9276], ["Y", 0.4174, 0.6352, 0.6623], ["Y", 0.8287, 0.8984, 0.8991], ["Y", 0.6776, 0.1097, 0.5991], ["O", 0.2313, 0.0621, 0.5361], ["N", 0.8411, 0.4611, 0.791], ["O", 0.0494, 0.3345, 0.7652], ["N", 0.0041, 0.7857, 0.5449], ["Ti", 0.8317, 0.5809, 0.8342], ["N", 0.3934, 0.0288, 0.7078], ["Ti", 0.4446, 0.973, 0.6572], ["O", 0.9492, 0.001, 0.6802], ["O", 0.5265, 0.1163, 0.7962], ["Y", 0.5313, 0.9183, 0.913]]}, "definitions": "The barrier for holes is the channel's valence edge less the insulator's, and that for electrons is the insulator's conduction edge less the channel's. By our own rule, the glass's valence edge passes over one filled level for every 20 anions, which in oxides usually puts it 0.2 to 0.7 eV under the highest, and with nitrogen can put it further. Its conduction edge passes over up to as many empty levels that are spread over fewer than ten atoms.", "run_times": ["r²SCAN and HSE06 on the channel's crystal in our DFT code (8 atoms): 44 s on 16 vCPUs (Intel Xeon).", "melt, quench and vibrations of the glass with PET-MAD, 6 runs (106 atoms): 1,132 to 1,298 s each on 4 vCPUs (Intel Xeon).", "r²SCAN relaxation of the glass in our DFT code, 6 runs (106 atoms): 189 to 820 s each on 16 vCPUs (AMD EPYC, Intel Xeon).", "levels of the glass in our DFT code, once with HSE06 and twice with dielectric-dependent PBE0, 6 runs (106 atoms): 307 to 588 s each on 16 vCPUs (AMD EPYC, Intel Xeon).", "melt and quench of the insulator on the channel with PET-MAD, 10 runs (233 atoms): 724 to 2,183 s each on 16 vCPUs (AMD EPYC, Intel Xeon).", "r²SCAN relaxation of the stack in our DFT code, 10 runs (233 atoms): 303 to 699 s each on 16 vCPUs (AMD EPYC, Intel Xeon)."]}